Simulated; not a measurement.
{"film": "amorphous In–Ga–Zn oxide (In:Ga:Zn = 2:1:3)", "defect": "one added H", "method": "Plane-wave PAW DFT in VASP 6.6.1, with the potentials In_d, Ga_d_GW, Zn, O and H, at 450 eV, in a periodic amorphous cell of about 72 metal atoms, made self-consistent at the one k-point (¼, ¼, ¼). Each run begins with a rough one in PBEsol, which in a charged cell gives a BRMIX warning, as it starts from neutral atoms. Every run is a single point at a structure that r²SCAN relaxed in our DFT code, in a cell that a learned potential had quenched. A defect's structure is a minimum from a search about one site. It needn't be the lowest there, nor its charge the stable one. The cell has one defect for about 100 O, and a uniform background cancels any charge. Its O are matched to the perfect film's by the least movement, which also names any vacant site, and a distance from the defect is from the nearest of that site and its H. r²SCAN and LAK are meta-GGAs, and HSE06 is a screened hybrid. A shift is a core electron's binding energy, as XPS sees it, less its element's mean in the perfect cell. An initial-state shift has no hole, and is that of the depth of r²SCAN's 1s level, for the metals too. A shift with the hole comes from the cost in total energy of taking an electron from one atom's O 1s, In 3d, Ga 2p or Zn 2p shell and out of the cell, while the valence electrons relax, without spin, and the atoms and the other core electrons are held. That cost less the 1s level's depth is set against its mean over eight O, or two atoms of that metal, drawn at random from the perfect cell, and the difference is added to the initial-state shift. A defect's cell is aligned with the perfect one on the levels of the half of the atoms that lie furthest from the defect. The atoms described are any hydroxyl's O, the nearest metal to any H on metal and, where electrons are trapped, the nearby metal or pair of metals whose spheres gain most s electrons in r²SCAN. Beside an H, those must also match the metals that hold the electrons in our DFT code. If that leaves no O or no metal, the most changed one is added, which is that within 4 Å whose 1s level the defect moves most, up or down. In, Ga and Zn count as bonded to O within 2.65, 2.35 and 2.5 Å, and to H within 2.45, 2.2 and 2.25, and H to O within 1.3.", "film's_making": "The film is modelled by 7 cubic, periodic and stoichiometric cells of 162 atoms, with no surface and no hydrogen of their own. A learned potential cooled each from a melt, at 10 K/ps from 1,900 to 700 K, at no pressure. 3 more of this film's cells were dropped for beginning to crystallise. r²SCAN relaxed the cells to zero pressure, though a cube keeps a shear stress of about 1 GPa, and aged them: it put a vacancy (neutral, and +2) or a proton at each O, or a hydride beside each metal atom, relaxed, undid that and relaxed again, and kept any form that was over 0.04 eV lower with no O–O or metal–metal bond. A wider search can still find lower ones. A sputtered or ALD film isn't made so, and its structure may differ.", "known_errors": "An initial-state shift can have the wrong sign beside a defect: in our first 450 or so defects, r²SCAN's hole added 0.4 to 1.0 eV at a hydroxyl, and took 0.3 to 1.0 eV from a metal with trapped electrons, 0.2 ± 0.1 from a hydride's metal and 0.1 ± 0.2 from an O beside a vacancy. Beside a charged defect that was alone, with no free carriers, the shifts would be roughly 0.2 eV higher for each positive charge and lower for each negative one, which can be 100% of them, and that isn't added. The few drawn atoms leave the zero of the shifts with a hole unsure by about 0.04 eV, or 8% of a shift of 0.5 eV. In five defects' cells, a cutoff of 600 eV or four k-points moved r²SCAN's shifts by at most 0.01 eV, or 2% of their mean size. Between gases, such shifts were within about 5% of those of PySCF with all electrons, though each metal had only two or three gases. No larger cell was tried, and no second code has repeated a film.", "lab_check": "Against hydroxyls' measured O 1s shifts in eight crystalline hydroxides and oxyhydroxides, r²SCAN's were 14% (0.16 eV) off on average, mostly too small, which passes our bar of 25%. LAK's and HSE06's were 12% off. In amorphous InGaZnO₄, ZnGa₂O₄ and ZnAl₂O₄, seven separations of O 1s from a metal's line, less the same in that metal's own oxide, were 92% (0.23 eV) off in r²SCAN, which misses that bar, though the sources themselves scatter by 0.1 to 0.3 eV. The shifts of metal–metal bonds in GaSe and InSe had the right sign and were 33% too small, but are too few for a test. No shift at a vacancy or a hydride was checked.", "series": "XPS shifts: added H atoms in amorphous In–Ga–Zn oxide (In:Ga:Zn = 2:1:3)", "cell": {"name": "cell 3, site 121", "atoms_with_no_defect": "In24 Ga12 Zn36 O90", "side_Å": 12.69, "film's_density_g/cm³": 6.06}, "charge": "+1", "hydrogen_is": "a hydroxyl", "atoms_within_4_Å_of_the_defect_or_described_below,_by_their_numbers_in_this_cell,_xyz_in_Å": "H 162: 0.00 0.00 0.00; O 81: 0.01 0.95 0.21; O 143: 1.57 -1.48 0.35; In 22: -0.27 1.87 -1.68; O 126: -0.95 -0.94 -2.22; In 19: 2.27 0.33 1.33; In 0: -1.09 1.24 2.23; Zn 66: 0.30 -2.65 1.16; O 94: 0.75 0.47 2.86; Zn 40: -1.57 -2.41 -1.18; O 116: -2.73 0.25 1.55; Zn 58: 0.79 -0.76 -3.04; O 121: 1.28 1.14 -2.81; O 132: -1.25 -2.24 2.28; O 89: 3.53 0.58 -0.31; Ga 32: 2.63 -2.33 -0.87; O 128: -3.20 -1.75 -0.08; Ga 30: -2.83 -1.57 1.76; O 123: 2.65 -1.29 -2.40; O 149: -0.51 -3.78 -0.21; O 152: -1.94 1.54 -2.93; O 125: -0.01 3.82 -1.18", "atoms": [{"line": "O 1s of atom 81", "is": "a hydroxyl's O", "neighbours_(and_how_many_O_each_metal_has)": "In at 2.12 Å (4 O), In at 2.32 Å (5 O), In at 2.60 Å (6 O); H at 0.973 Å", "from_the_defect_Å": 0.97, "in_the_perfect_film": "In at 2.04 Å (4 O), In at 2.13 Å (5 O), In at 2.18 Å (6 O)", "moved_from_there_Å": 0.24, "initial-state_shift_in_r²SCAN_eV": 1.29, "of_which_the_change_from_the_perfect_film_eV": 1.48, "shift_with_the_hole_eV": {"r²SCAN": 1.9, "LAK": 2.08, "HSE06": 1.97}}, {"line": "In 3d of atom 22", "is": "the most changed metal within 4 Å", "neighbours": "O at 2.03, 2.05, 2.11 and 2.12 Å; nearest metal Zn at 3.15 Å", "from_the_defect_Å": 2.53, "in_the_perfect_film": "O at 2.04, 2.07, 2.07 and 2.17 Å; nearest metal Zn at 3.10 Å", "moved_from_there_Å": 0.21, "initial-state_shift_in_r²SCAN_eV": 0.59, "of_which_the_change_from_the_perfect_film_eV": 0.32, "shift_with_the_hole_eV": {"r²SCAN": 0.59, "LAK": 0.58, "HSE06": 0.67}}], "other_atoms_within_4_Å": {"columns": "the atom (and its neighbours), its distance from the defect in Å, its initial-state shift in r²SCAN, and the change in that from the perfect film, in eV", "rows": ["O 143 (InGaZn, was In2GaZn) 2.18 0.23 -0.01", "O 126 (GaZn2) 2.60 0.46 0.08", "In 19 (6 O) 2.65 0.18 0.26", "In 0 (5 O) 2.77 0.54 0.30", "Zn 66 (4 O) 2.91 0.08 -0.07", "O 94 (In3Zn) 2.99 0.18 0.24", "Zn 40 (4 O) 3.11 0.23 0.01", "O 116 (In2Ga) 3.14 0.12 0.02", "Zn 58 (4 O) 3.23 -0.04 0.04", "O 121 (In2Zn2) 3.29 0.24 0.11", "O 132 (InGaZn) 3.43 0.03 0.02", "O 89 (In2Zn) 3.60 -0.44 0.10", "Ga 32 (4 O) 3.62 0.05 0.04", "O 128 (In2GaZn) 3.65 0.38 -0.01", "Ga 30 (4 O) 3.68 0.04 0.01", "O 123 (In2GaZn) 3.80 -0.04 -0.04", "O 149 (Zn4) 3.82 0.36 -0.01", "O 152 (InGaZn2) 3.84 0.76 0.09", "O 125 (In2Zn2) 4.00 0.18 0.18"]}, "initial-state_shifts_in_r²SCAN_of_the_cell's_89_O_other_than_a_hydroxyl's": {"mean_change_from_the_perfect_film_of_the_12_within_4_Å_eV": 0.06, "greatest_eV": {"here": 0.76, "at_the_same_sites_in_the_perfect_film": 0.71}, "number_over_+0.8_eV": {"here": 0, "at_the_same_sites_in_the_perfect_film": 0}}, "rough_addition_to_the_shifts_beside_the_defect_if_it_were_alone,_with_no_background_or_free_carriers,_as_a_point_charge_in_the_film's_calculated_static_permittivity_eV": 0.18, "mean_seconds_for_one_hole_on_16_vCPUs,_with_the_last_two_starting_from_r²SCAN's_orbitals": {"the start in PBEsol": 242, "r²SCAN": 363, "LAK": 446, "HSE06": 2416}, "run_times": ["r²SCAN ground state, with core levels and field gradients, in VASP, 2 runs (162 to 163 atoms): 523 to 637 s each on 16 vCPUs (AMD EPYC, Intel Xeon).", "single points with a core hole in r²SCAN, then LAK, then HSE06, in VASP, 2 runs (163 atoms): 3,364 to 3,575 s each on 16 vCPUs (AMD EPYC, Intel Xeon).", "LAK ground state, with core levels and field gradients, in VASP (163 atoms): 573 s on 16 vCPUs (Intel Xeon).", "HSE06 ground state, with core levels and field gradients, in VASP (163 atoms): 2,722 s on 16 vCPUs (Intel Xeon)."]}